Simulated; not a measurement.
{"material": "amorphous Al₀.₉Hf₀.₁O₁.₅₅ on monolayer MoS₂", "family": "amorphous insulators on monolayer channels", "design": {"channel": "MoS2", "host": "Al", "guest": "Hf", "share": 0.1, "nitrogen": 0}, "what": "one cell of amorphous Al₀.₉Hf₀.₁O₁.₅₅", "formula": "Al42Hf5O73", "method": "Quenched from the melt with the learned potential PET-MAD, which also gave the vibrations, and relaxed with its cell in r²SCAN (our DFT code). The gap with vibrations is from one snapshot, so its difference from the gap at rest is noisy. A gap is at Γ. It passes over one filled level for every 20 anions, and up to as many empty ones that are spread over fewer than ten atoms. Our DFT code is version 0.2.0, and VASP is version 6.6.1, in our patched build r10. PET-MAD gives forces in two ways, as the gradient of its energy and by a quicker direct prediction, which needn't agree with it. This cell was quenched with the gradient, and the glasses in the method's own check against measurements with the direct forces. The optical permittivity is from r²SCAN in VASP.", "check_against_measurements": {"summary": "This method failed its check, against 20 barriers for holes by photoemission on MoS₂ and WS₂ of one or more layers. A change of insulator was 1.31 eV off (root mean square), where 0.5 was allowed and predicting no change gives 1.28. The values were 1.0 eV off, and the worst, one each of TiO₂ and ZnO, 2.5 eV. Three changes of channel on silica were 0.95 eV off, against 0.57. Six conduction edges by internal photoemission were from 0.4 eV too low to 1.4 eV too high. These figures are from before hydrogen was tethered to the anions in the melt. The channel's gap, which the barrier for electrons subtracts, is unchecked, as are the density, the permittivity and the bonds.", "properties": {}}, "caveats": ["By our own rule, a cell is partly crystallised if its cations' strongest Bragg peak is over half a perfect crystal's. Glassy ones have 0.15 to 0.4 of it, and some lie between.", "The hybrid's gaps of these glasses can miss those of real films by about 2 eV either way. Silica's is 9.9 eV against a measured 8.9 (Afanas'ev and Stesmans, 2000)."], "quench_ps": 13.8, "partly_crystallised": false, "density_g_cm3": 3.965, "optical_permittivity_zz": 2.941, "gap_ev": {"r2scan": 4.615, "hse06": 5.693, "dielectric_dependent_pbe0": 7.347, "dielectric_dependent_pbe0_with_vibrations": 6.929}, "cations": {"Al": {"anions_around": 4.667, "median_bond_angstrom": 1.818}, "Hf": {"anions_around": 6.2, "median_bond_angstrom": 2.107}}, "largest_force_left_ev_angstrom": 0.023, "structure_from_learned_potential": {"lattice_angstrom": [[11.058, 0.0, 0.0], [0.0, 11.058, 0.0], [0.0, 0.0, 11.058]], "sites_fractional": [["O", 0.6191, 0.8902, 0.0775], ["Al", 0.1024, 0.3148, 0.9248], ["Al", 0.6332, 0.975, 0.2164], ["Al", 0.3642, 0.014, 0.7875], ["Hf", 0.6183, 0.7698, 0.7472], ["O", 0.3747, 0.2842, 0.9387], ["O", 0.476, 0.4818, 0.349], ["O", 0.5968, 0.3538, 0.9542], ["O", 0.8051, 0.3289, 0.6483], ["Al", 0.8692, 0.1096, 0.3148], ["O", 0.3826, 0.8394, 0.0051], ["Al", 0.3566, 0.4365, 0.9867], ["O", 0.3473, 0.0519, 0.948], ["O", 0.4065, 0.4983, 0.5938], ["Al", 0.851, 0.154, 0.0867], ["Al", 0.4787, 0.9769, 0.0309], ["O", 0.1928, 0.334, 0.2715], ["Al", 0.8605, 0.6329, 0.9009], ["O", 0.1195, 0.3948, 0.6896], ["Al", 0.4299, 0.5765, 0.7325], ["O", 0.0027, 0.5782, 0.8281], ["O", 0.3714, 0.4478, 0.1444], ["O", 0.6074, 0.8498, 0.5781], ["O", 0.2568, 0.585, 0.7307], ["O", 0.9431, 0.5464, 0.5865], ["O", 0.9548, 0.1981, 0.2135], ["Al", 0.2461, 0.4697, 0.6078], ["O", 0.9779, 0.6519, 0.3831], ["Al", 0.1124, 0.9011, 0.6997], ["O", 0.3671, 0.198, 0.178], ["O", 0.2189, 0.6943, 0.9467], ["O", 0.7161, 0.697, 0.2147], ["Al", 0.8981, 0.6959, 0.6062], ["O", 0.3524, 0.716, 0.4171], ["O", 0.2046, 0.4427, 0.9314], ["O", 0.5676, 0.1252, 0.5516], ["O", 0.2301, 0.0008, 0.3015], ["O", 0.1171, 0.8966, 0.0417], ["Al", 0.5473, 0.5214, 0.5197], ["Al", 0.1144, 0.0139, 0.4232], ["O", 0.942, 0.7841, 0.2146], ["O", 0.6467, 0.9203, 0.3667], ["Al", 0.4202, 0.2144, 0.5671], ["Al", 0.9629, 0.8541, 0.0784], ["Al", 0.8992, 0.2652, 0.5351], ["O", 0.1294, 0.1834, 0.8269], ["Al", 0.8677, 0.2195, 0.7755], ["Al", 0.1597, 0.5754, 0.8566], ["Al", 0.1735, 0.3217, 0.4249], ["O", 0.9619, 0.1716, 0.6493], ["O", 0.6337, 0.6885, 0.9357], ["O", 0.011, 0.9615, 0.8106], ["O", 0.7424, 0.4746, 0.3051], ["Al", 0.9761, 0.4586, 0.7174], ["O", 0.7691, 0.4983, 0.8866], ["O", 0.987, 0.4593, 0.2749], ["Al", 0.9724, 0.8163, 0.3748], ["Al", 0.6115, 0.5756, 0.2704], ["O", 0.2774, 0.3082, 0.5621], ["O", 0.9051, 0.7821, 0.9468], ["O", 0.3342, 0.1186, 0.6746], ["O", 0.4402, 0.7316, 0.7713], ["Al", 0.6514, 0.2572, 0.6332], ["Al", 0.3082, 0.1798, 0.0371], ["O", 0.5863, 0.2982, 0.2428], ["Al", 0.3712, 0.0828, 0.302], ["Al", 0.5477, 0.9763, 0.4926], ["O", 0.4529, 0.5205, 0.8862], ["O", 0.7897, 0.3063, 0.075], ["O", 0.5725, 0.1056, 0.9475], ["O", 0.4041, 0.2192, 0.3959], ["Hf", 0.8778, 0.5991, 0.2302], ["O", 0.0168, 0.3685, 0.0496], ["Al", 0.6818, 0.7832, 0.4483], ["O", 0.1366, 0.0062, 0.5911], ["Al", 0.6145, 0.5209, 0.9373], ["Al", 0.8922, 0.8507, 0.8], ["O", 0.6239, 0.5145, 0.1042], ["Hf", 0.35, 0.6081, 0.2826], ["Hf", 0.0588, 0.0574, 0.9559], ["O", 0.6197, 0.6386, 0.4287], ["O", 0.0115, 0.3526, 0.4737], ["Al", 0.6869, 0.3362, 0.3664], ["O", 0.0031, 0.7908, 0.6772], ["Al", 0.6113, 0.7301, 0.0926], ["Al", 0.5169, 0.2486, 0.8734], ["O", 0.5132, 0.9515, 0.7839], ["Al", 0.2384, 0.8012, 0.0718], ["O", 0.7996, 0.2204, 0.4147], ["Al", 0.0505, 0.3302, 0.2005], ["O", 0.7506, 0.0834, 0.2057], ["O", 0.2477, 0.7522, 0.2173], ["O", 0.1851, 0.4966, 0.4579], ["O", 0.9541, 0.9909, 0.3769], ["Al", 0.8761, 0.4145, 0.9871], ["O", 0.8978, 0.1537, 0.9253], ["O", 0.9463, 0.3532, 0.8399], ["Al", 0.2775, 0.8492, 0.3648], ["O", 0.9239, 0.0053, 0.0743], ["O", 0.5111, 0.2779, 0.7138], ["O", 0.7446, 0.9139, 0.8022], ["O", 0.8934, 0.5688, 0.0533], ["Al", 0.4165, 0.3292, 0.2629], ["O", 0.1238, 0.8461, 0.4242], ["O", 0.6169, 0.3687, 0.5086], ["Al", 0.0226, 0.5097, 0.4361], ["O", 0.589, 0.5988, 0.6718], ["O", 0.1306, 0.1697, 0.4527], ["Al", 0.6439, 0.356, 0.1066], ["O", 0.2541, 0.8932, 0.7794], ["O", 0.4056, 0.9645, 0.4253], ["O", 0.8076, 0.707, 0.745], ["Al", 0.3285, 0.7789, 0.8643], ["O", 0.492, 0.6778, 0.196], ["Hf", 0.1528, 0.1857, 0.6444], ["Al", 0.6473, 0.0345, 0.8232], ["O", 0.1524, 0.1942, 0.0425], ["O", 0.4783, 0.0106, 0.1934], ["O", 0.8371, 0.7863, 0.4863], ["O", 0.7159, 0.1597, 0.755]]}, "structure_after_r2scan": {"lattice_angstrom": [[11.06, -0.239, -0.062], [-0.239, 11.263, -0.099], [-0.062, -0.099, 10.743]], "sites_fractional": [["O", 0.6112, 0.8888, 0.0727], ["Al", 0.1035, 0.3152, 0.9311], ["Al", 0.6286, 0.9879, 0.2051], ["Al", 0.366, 0.9986, 0.7768], ["Hf", 0.6257, 0.7767, 0.7251], ["O", 0.3757, 0.2836, 0.9376], ["O", 0.4627, 0.474, 0.3486], ["O", 0.604, 0.3418, 0.9551], ["O", 0.8151, 0.33, 0.6566], ["Al", 0.8713, 0.1112, 0.3175], ["O", 0.3737, 0.8381, 0.9877], ["Al", 0.3548, 0.4353, 0.982], ["O", 0.3381, 0.0497, 0.939], ["O", 0.4077, 0.4914, 0.6046], ["Al", 0.8614, 0.1569, 0.0869], ["Al", 0.4689, 0.9704, 0.0211], ["O", 0.1996, 0.3411, 0.2853], ["Al", 0.8393, 0.6382, 0.9148], ["O", 0.1068, 0.4677, 0.7017], ["Al", 0.4483, 0.5776, 0.7408], ["O", 0.9818, 0.5815, 0.8466], ["O", 0.3517, 0.4547, 0.1427], ["O", 0.6035, 0.8439, 0.557], ["O", 0.2784, 0.6104, 0.7422], ["O", 0.9142, 0.5395, 0.5855], ["O", 0.9593, 0.2075, 0.2222], ["Al", 0.2462, 0.4846, 0.6181], ["O", 0.9791, 0.6603, 0.4127], ["Al", 0.1158, 0.8882, 0.6866], ["O", 0.3656, 0.2063, 0.1796], ["O", 0.2031, 0.6882, 0.9413], ["O", 0.7127, 0.7021, 0.2366], ["Al", 0.8916, 0.6915, 0.5823], ["O", 0.3517, 0.7302, 0.4182], ["O", 0.2082, 0.4402, 0.9173], ["O", 0.5714, 0.1247, 0.5436], ["O", 0.2311, 0.0087, 0.2915], ["O", 0.1184, 0.8969, 0.0414], ["Al", 0.5464, 0.5138, 0.5222], ["Al", 0.1151, 0.0173, 0.4097], ["O", 0.9436, 0.7783, 0.2176], ["O", 0.6418, 0.9239, 0.3515], ["Al", 0.4253, 0.2073, 0.5724], ["Al", 0.9648, 0.8567, 0.083], ["Al", 0.9066, 0.2657, 0.5404], ["O", 0.1304, 0.1905, 0.8265], ["Al", 0.8727, 0.2171, 0.7803], ["Al", 0.1446, 0.5652, 0.8407], ["Al", 0.1715, 0.3238, 0.4431], ["O", 0.9624, 0.1684, 0.6506], ["O", 0.6687, 0.6706, 0.9566], ["O", 0.0221, 0.9545, 0.8031], ["O", 0.745, 0.4775, 0.3197], ["Al", 0.9438, 0.4676, 0.7274], ["O", 0.773, 0.4881, 0.8813], ["O", 0.994, 0.4715, 0.287], ["Al", 0.9692, 0.8222, 0.3779], ["Al", 0.6053, 0.5617, 0.2701], ["O", 0.2542, 0.315, 0.5901], ["O", 0.8996, 0.7874, 0.9486], ["O", 0.3348, 0.1097, 0.6711], ["O", 0.4659, 0.7291, 0.7942], ["Al", 0.6567, 0.2557, 0.6339], ["Al", 0.308, 0.1779, 0.033], ["O", 0.6037, 0.2809, 0.2491], ["Al", 0.3732, 0.0916, 0.3], ["Al", 0.5507, 0.9747, 0.4838], ["O", 0.4661, 0.5129, 0.8913], ["O", 0.8014, 0.3045, 0.0713], ["O", 0.5664, 0.0984, 0.9422], ["O", 0.3865, 0.225, 0.4085], ["Hf", 0.876, 0.5992, 0.2475], ["O", 0.0277, 0.3811, 0.0587], ["Al", 0.6751, 0.7776, 0.4122], ["O", 0.1369, 0.999, 0.5819], ["Al", 0.6236, 0.5071, 0.9469], ["Al", 0.8941, 0.8455, 0.7933], ["O", 0.6258, 0.4942, 0.1162], ["Hf", 0.349, 0.6168, 0.2852], ["Hf", 0.065, 0.0537, 0.9563], ["O", 0.6055, 0.6325, 0.4266], ["O", 0.0183, 0.3584, 0.4855], ["Al", 0.6935, 0.3336, 0.3723], ["O", 0.0019, 0.7825, 0.6628], ["Al", 0.6181, 0.7343, 0.0997], ["Al", 0.5146, 0.2405, 0.8745], ["O", 0.5166, 0.9527, 0.764], ["Al", 0.2338, 0.7977, 0.0589], ["O", 0.8032, 0.2199, 0.4208], ["Al", 0.0526, 0.3419, 0.2123], ["O", 0.7557, 0.0862, 0.1987], ["O", 0.2544, 0.7549, 0.2102], ["O", 0.1907, 0.5065, 0.4635], ["O", 0.9526, 0.9918, 0.3724], ["Al", 0.8861, 0.4211, 0.9895], ["O", 0.9067, 0.1459, 0.9251], ["O", 0.9539, 0.3499, 0.8453], ["Al", 0.279, 0.8573, 0.3563], ["O", 0.9355, 0.008, 0.0834], ["O", 0.5139, 0.2705, 0.7123], ["O", 0.7493, 0.9177, 0.7969], ["O", 0.8818, 0.5676, 0.0685], ["Al", 0.3716, 0.3422, 0.2678], ["O", 0.1247, 0.8532, 0.4108], ["O", 0.6206, 0.3681, 0.5148], ["Al", 0.0263, 0.5155, 0.4538], ["O", 0.5955, 0.5981, 0.6687], ["O", 0.1215, 0.1711, 0.4504], ["Al", 0.6531, 0.3392, 0.1112], ["O", 0.2611, 0.8734, 0.7561], ["O", 0.4059, 0.9708, 0.4173], ["O", 0.8032, 0.7131, 0.7325], ["Al", 0.3191, 0.7512, 0.8416], ["O", 0.4952, 0.6689, 0.1898], ["Hf", 0.1535, 0.1658, 0.6453], ["Al", 0.6498, 0.0325, 0.818], ["O", 0.1529, 0.1964, 0.0464], ["O", 0.4746, 0.0207, 0.1827], ["O", 0.8261, 0.7913, 0.4713], ["O", 0.7192, 0.1593, 0.7544]]}, "run_times": ["r²SCAN and HSE06 on the channel in our DFT code, 2 runs (3 to 12 atoms): 8 to 30 s each on 16 vCPUs (AMD EPYC, Intel Xeon).", "melt and quench of the film with PET-MAD, 16 runs (142 atoms): 1,057 to 2,315 s each on 4 vCPUs (AMD EPYC, Intel Xeon).", "relaxation of the sheet on the film with PET-MAD and D3, 16 runs (178 atoms): 327 to 498 s each on 4 vCPUs (Intel Xeon).", "r²SCAN+rVV10 relaxation of the stack in our DFT code, 16 runs (178 atoms): 44 to 148 s each on 16 vCPUs (AMD EPYC, Intel Xeon).", "melt, quench and vibrations of the glass with PET-MAD, on its energy's gradient, 6 runs (120 atoms): 5,559 to 5,728 s each on 4 vCPUs (AMD EPYC).", "r²SCAN relaxation of the glass in our DFT code, 6 runs (120 atoms): 136 to 316 s each on 16 vCPUs (AMD EPYC, Intel Xeon).", "levels of the glass in our DFT code, once with HSE06 and twice with dielectric-dependent PBE0, 6 runs (120 atoms): 265 to 451 s each on 16 vCPUs (AMD EPYC, Intel Xeon)."]}